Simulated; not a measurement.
{"formula": "TlAcMn2O6", "space_group": "Imm2", "property": "Bader charges", "method": {"name": "r²SCAN+U (U = 1.7 eV on Mn), with Bader's analysis of the density", "program": "our DFT code", "known_error": "In our tests on over 100 crystals, our DFT code's and VASP's mean charges of an element differed by 0.01 e in the median, and by about 0.3 e at most, in perchlorates, where our DFT code's match a calculation with all the electrons."}, "notes": ["Sites are numbered by element in the order of the structure's list, and are given only where an element's atoms differ by 0.05 e or more.", "A Bader charge is not an oxidation state: in a salt it's usually smaller, and in an alloy it also counts how the atoms share the space.", "Our own script averages the atoms' charges, and gives any maximum of the density on a bond between two like atoms of a non-metal or metalloid to those atoms.", "Electrons between the atoms, as in an electride, count as an atom's unless the density has a maximum there.", "The values leave out spin–orbit coupling.", "The remaining notes are on the crystal's structure and ground state.", "r²SCAN+U can choose the wrong magnetic order, or give one to a crystal that really has none."], "caution": "The crystal's structure or ground state is in some doubt; see the notes after the results.", "structure": {"cell": {"a": 5.572, "b": 7.816, "c": 5.512}, "sites": [["Tl", "2a", 0, 0, 0], ["Mn", "4d", 0, 0.2517, 0.4849], ["Ac", "2b", 0, 0.5, 0.9828], ["O", "2a", 0, 0, 0.5804], ["O", "2b", 0, 0.5, 0.4311], ["O", "8e", 0.2381, 0.2106, 0.2228]], "relaxed_in": "r²SCAN+U (U = 1.7 eV on Mn)", "starting_structure": "a calculated one from the Alexandria database"}, "values": {"mean_charges_e": {"Tl": 1.37, "Mn": 1.84, "Ac": 2.3, "O": -1.23}, "charges_of_unlike_sites_e": {"O1": -1.19, "O2": -1.25, "O3": -1.23}, "mean_basin_volumes_Å3": {"Tl": 17.0, "Mn": 7.3, "Ac": 19.4, "O": 11.5}}, "ground_state": {"method": "r²SCAN+U", "program": "our DFT code", "energy_above_hull_meV_per_atom": 55, "magnetic_order": "ferromagnetic", "kind_of_order_is_decided_in_this_method": false}, "notes_on_the_results": {"notes": ["The remaining notes are on the crystal's structure and ground state.", "The crystal comes out as a metal with its U, which suits insulators: a U favours moments, and an order of charges or orbitals that would open a gap can be missed."]}, "run_times": {"this_property": ["Our DFT code, r²SCAN+U single point with Bader charges (10 atoms, 9×9×9 k-mesh, spin-polarised): 82 s on 16 vCPUs (Intel Xeon)."]}}